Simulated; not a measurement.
{"formula": "Bi2MnTe4", "space_group": "R-3m", "property": "the elastic constants, and the bulk, shear and Young's moduli", "method": {"name": "small strains, starting from the crystal as relaxed in r²SCAN", "program": "our DFT code", "run_in": "r²SCAN", "as_run": ["Our DFT code strained the relaxed crystal, in r²SCAN."], "by_quantity": ["bulk modulus: r²SCAN, Hill's mean"], "in_general": "The cell is strained slightly along each independent direction, its atoms are relaxed, and the elastic constants are read from the stresses, in the ground state's own method and magnetic order. The moduli are Hill's means for a dense polycrystal at 0 K. They say how a perfect crystal gives at first, and nothing of when it yields or breaks. Our DFT code, VASP or ABINIT gives the forces and stresses, and our own scripts fit the constants to them. Outside our DFT code they also relax the atoms, and they correct VASP's stress for its cutoff."}, "notes": ["Our DFT code strained the relaxed crystal, in r²SCAN."], "values": {"bulk_modulus_in_GPa": 23, "shear_modulus_in_GPa": 14, "Young's_modulus_in_GPa": 34}, "structure": {"cell": {"a": 4.337, "c": 42.743}, "sites": [["Bi", "6c", 0, 0, 0.42], ["Mn", "3a", 0, 0, 0], ["Te", "6c", 0, 0, 0.1271], ["Te", "6c", 0, 0, 0.2969]], "relaxed_in": "r²SCAN", "starting_structure": "a measured one from the Crystallography Open Database"}, "notes_on_the_results": {"notes": ["Elastic constants in GPa (atoms relaxed under strains of about 1%, x along a and y in the plane of a and b): C₁₁ = 63.4, C₁₂ = 20.6, C₁₃ = 11.2, C₃₃ = 22.3, C₄₄ = 9.7, C₁₄ = 2.9.", "A polycrystal, by Hill's mean: bulk modulus 22.7 GPa, shear modulus 13.7 GPa, Young's modulus 34.2 GPa, Poisson's ratio 0.25."]}, "run_times": {"this_calculation": ["Our DFT code, r²SCAN relaxation in a fixed cell for the elastic constants, 5 runs (14 atoms, 49 k-points, spin-polarised): from 35 s (3 steps) to 69 s (5 steps) on 16 vCPUs, summing to 4.9 min."]}}